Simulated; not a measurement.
{"formula": "TlNbV2O8", "space_group": "Pnma", "property": "relaxed structure and formation energy", "method": {"name": "r²SCAN", "program": "our DFT code", "known_error": "On oxides and halides in our tests, it missed measured formation enthalpies by 0.07 eV per atom and volumes by 1% on average. Its competing phases and elements may have used any of our builds. Put on one zero, their energies agreed within 0.13 meV per atom in nine of ten, but about one magnetic run in fifty ended in another state."}, "notes": ["The values with spin–orbit coupling rest on a further run, with no atom moved. All the others leave it out. In our tests on six compounds, our DFT code and VASP differed by 0.01 eV per atom on average in the coupling's effect on the formation energy.", "The hull is built from a list of measured and predicted phases of these elements, in the same method. Most of those were relaxed by a learned potential and then loosely by DFT, which in a few left the potential's cell as it was.", "In our tests the cohesive energies of 22 transition metals missed by 0.4 eV per atom on average, and a compound carries its elements' errors in proportion.", "Without spin–orbit coupling, which lowers free atoms of Tl, Pb, Bi and Po, the cohesive energy is too high.", "A label such as V1 counts that element's sites, in the structure's order.", "The formation energy is relative to hcp Tl, bcc Nb, bcc V and O₂ molecules.", "In our tests on thirteen oxides of pentavalent V, the gap in r²SCAN was from 13% narrower than the measured one to 30% wider, and more often wider."], "structure": {"cell": {"a": 15.041, "b": 5.603, "c": 8.815}, "sites": [["Tl", "4c", 0.1185, 0.25, 0.069], ["Nb", "4c", 0.3763, 0.25, 0.1752], ["V", "4c", 0.2153, 0.25, 0.48], ["V", "4c", 0.476, 0.25, 0.793], ["O", "4c", 0.1316, 0.25, 0.3655], ["O", "4c", 0.3119, 0.25, 0.3677], ["O", "4c", 0.3946, 0.25, 0.6731], ["O", "4c", 0.4371, 0.25, 0.9765], ["O", "8d", 0.0427, -0.0001, 0.7455], ["O", "8d", 0.2083, 0.5066, 0.5915]], "relaxed_in": "r²SCAN", "before_relaxation": {"source": "a calculated one from the Materials Project", "space_group": "Pnma", "cell": {"a": 15.056, "b": 5.621, "c": 8.831}, "sites": [["Tl", "4c", 0.1191, 0.25, 0.0708], ["Nb", "4c", 0.3769, 0.25, 0.1755], ["V", "4c", 0.2152, 0.25, 0.48], ["V", "4c", 0.475, 0.25, 0.7907], ["O", "4c", 0.1307, 0.25, 0.3643], ["O", "4c", 0.3119, 0.25, 0.3687], ["O", "4c", 0.3924, 0.25, 0.6706], ["O", "4c", 0.4375, 0.25, 0.9754], ["O", "8d", 0.0417, 0.0005, 0.7478], ["O", "8d", 0.2086, 0.5062, 0.5917]]}}, "values": {"formation_energy_eV_per_atom": -2.476, "energy_above_hull_meV_per_atom": 0, "cohesive_energy_eV_per_atom": 5.86, "band_gap_eV": 2.82, "gap_is_direct": false, "least_direct_gap_eV": 2.88, "density_g_per_cm3": 4.71, "volume_Å3_per_atom": 15.48, "magnetic_order": "none", "formation_energy_with_spin_orbit_eV_per_atom": -2.46, "band_gap_with_spin_orbit_eV": 2.81, "least_direct_gap_with_spin_orbit_eV": 2.87, "dimensions_of_bonding": 3, "is_polar": false, "nearest_neighbours_Å": {"V–O": 1.61, "Nb–O": 1.95, "Tl–O": 2.62}, "neighbours": {"Tl": "5 O (1 at 2.62 and 4 at 2.95 Å) [2 more O at 3.24 Å]", "Nb": "6 O at 1.95 to 2.01 Å [NbO₆ octahedron, angles 86 to 92°]", "V1 and V2": "4 O at 1.61 to 1.76 Å [VO₄ tetrahedron, angles 106 to 112°]", "O1": "1 V at 1.61 Å and 1 Tl at 2.62 Å (V–O–Tl 133°)", "O2, O4 and O5": "1 V at 1.72 to 1.76 Å and 1 Nb at 1.95 to 1.98 Å (V–O–Nb 150 to 172°)", "O3": "1 V at 1.62 Å and 2 Tl at 2.95 Å", "O6": "1 V at 1.74 Å, 1 Nb at 2.01 Å (V–O–Nb 144°) and 1 Tl at 2.95 Å"}, "shortest_distances_of_other_pairs_Å": {"Nb–V": 3.56, "Tl–V": 3.71, "Tl–Nb": 3.99}, "lowest_mixture_of_other_formulas": [{"formula": "Tl3V5O14", "space_group": "P31m", "share_of_atoms": 0.55, "formation_energy_eV_per_atom": -2.242, "structure_is_from": "the Materials Project"}, {"formula": "NbVO5", "space_group": "Pnma", "share_of_atoms": 0.292, "formation_energy_eV_per_atom": -2.718, "structure_is_from": "the Materials Project"}, {"formula": "TlNb5O13", "space_group": "Pbcm", "share_of_atoms": 0.158, "formation_energy_eV_per_atom": -2.757, "structure_is_by_analogy": true}], "energy_above_that_mixture_meV_per_atom": -14}, "notes_on_the_results": {"notes": ["DFT reaches this structure both by itself and after a learned potential has taken the relaxation's first steps. No distortion of lower symmetry was looked for, except any that an order of spins or orbitals brings, so the crystal may be unstable against one.", "Through its 5 O, Tl shares an edge with 1 Nb, and corners with 2 Tl (Tl–O–Tl 143°) and 5 V. Through its 6 O, Nb shares an edge with 1 Tl, and corners with 6 V. Through its 4 O, V1 shares corners with 3 Tl and 3 Nb. Through its 4 O, V2 shares corners with 2 Tl and 3 Nb.", "Another structure of this formula, one from the Materials Project in space group Pnma too, lies 2 meV per atom below the crystal, which counts as a tie, and has nearly the same volume.", "No moments survive from a start with parallel spins.", "The band gap is indirect, from a point near k = (0.47, 0.31, 0.5) to a point near k = (0, 0.26, 0). The least direct gap lies at a point near k = (0, 0.26, 0). Here k is in the reciprocal axes of the conventional cell."]}, "run_times": {"relaxation_and_ground_state": ["The learned potential PET-OMat, first guess at the structure, which DFT may not use (48 atoms): 14 s on 4 vCPUs (AMD EPYC).", "Our DFT code, r²SCAN single point, 2 runs (48 atoms, 12 k-points, spin-polarised): 11 to 15 s each on 16 vCPUs.", "Our DFT code, r²SCAN single point (48 atoms, 12 k-points): 33 s on 4 vCPUs (Intel Xeon).", "Our DFT code, r²SCAN relaxation, 3 runs (48 atoms): from 9 s (12 k-points, 5 steps) to 28 s (12 k-points, 11 steps) on 16 vCPUs (AMD EPYC), summing to 49 s.", "Our DFT code, r²SCAN single point with band energies, 3 runs (48 atoms, 12 k-points): from 12 s (bands at 18 k-points) to 14 s (bands at 38 k-points) on 16 vCPUs, summing to 39 s.", "Our DFT code, r²SCAN+SOC single point with band energies (48 atoms, 12 k-points, bands at 14 k-points): 82 s on 16 vCPUs (Intel Xeon).", "Together these used 55 vCPU-minutes."]}}